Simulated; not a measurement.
{"formula": "ThRhP", "space_group": "P6_3/mmc", "property": "optical response and colour of a metal", "method": {"name": "r²SCAN", "program": "dft", "known_error": "In our tests on 21 metals, its reflectance near 633 nm missed the measured one by 4 percentage points in the median, but by 19 to 28 in copper, TiN and AuAl₂, and in an earlier test by 38 in VN."}, "notes": ["The spectrum is that of independent particles, without local fields or spin–orbit coupling. The free electrons' damping isn't calculated, but taken as 0.1 eV. The transitions between bands are smeared by 0.1 eV, and their lifetimes, which would smooth peaks and dips, are left out.", "A reflectance is a flat surface's at normal incidence, and the colour is that of its mirror reflection in daylight. They and ε are means over polarisations. The film is free-standing and has that mean ε, and the sunlight is AM1.5G. The sphere is far smaller than the wavelength, and a value for a range is a mean over photon energy. The dip is the lowest clear local minimum from 390 to 750 nm, and its place is only rough.", "The lowest plasmon is taken as the first energy at which ε₁ rises through zero with an ε₂ under 2, or under 5 if that zero is sharp. The strongest peak of energy loss can lie far higher. Over 8 eV ε₁ often grazes zero, so the plasmon can be many eV wide, and another zero could have counted. Its energy hasn't been tested against measurement."], "values": {"unscreened_plasma_energy_of_free_electrons_eV": 2.58, "least_unscreened_plasma_energy_over_polarisations_eV": 1.84, "polarisation_of_plasmon_and_onset": "across c", "lowest_plasmon_eV": 15.93, "interband_onset_eV": null, "reflectance_percent": {"450 nm": 55, "550 nm": 44, "633 nm": 39, "650 nm": 39}, "permittivity_at_633_nm": {"ε1": 11, "ε2": 11}, "dip_in_reflectance": {"wavelength_nm": 630, "reflectance_percent": 39}, "interband_ε2": {"0.5 eV": 4.0, "0.75 eV": 10, "1 eV": 41, "1.25 eV": 18, "1.5 eV": 15, "2 eV": 10, "3 eV": 18, "5 eV": 11}, "colour_CIELAB": {"L*": 72, "a*": -1, "b*": -11, "C*": 11}, "sunlight_absorbed_by_an_opaque_piece_percent": 53, "daylight_through_a_10_nm_film_percent": 30, "width_of_hyperbolic_range_eV": 0.14, "absorption_of_a_small_sphere_in_water_um2_per_um3": {"400 to 700 nm": 9.3, "700 to 1350 nm": 5.4}, "mean_interband_ε2_from_800_to_2500_nm": 19}, "structure": {"cell": {"a": 4.184, "c": 7.792}, "sites": [["Th", "2a", 0, 0, 0], ["Rh", "2c", "1/3", "2/3", 0.25], ["P", "2d", "1/3", "2/3", 0.75]], "relaxed_in": "r²SCAN", "starting_structure": "a calculated one from the Alexandria database"}, "ground_state": {"method": "r²SCAN", "program": "dft", "energy_above_hull_meV_per_atom": 0, "magnetic_order": "none"}, "notes_on_the_results": {"notes": ["The free electrons' plasma energy is 2.58 eV (2.9 across c and 1.8 along c). The plasmon is given for light polarised across c, where the crystal conducts best. That polarisation's ε₁ first rises through zero at 0.56 eV, but with an ε₂ of 10 that is too damped to count as a plasmon. The lowest zero that is sharp, or has little loss, is the plasmon at 15.93 eV.", "Up to 8 eV, the mean ε₂ of the transitions between bands has local peaks of 41 at 1.0 eV, 27 at 2.7 eV and 11 at 5.1 eV. For light polarised across c, the ε₂ of the transitions between bands is already over 1 at 0.3 eV, the lowest energy that is looked at, so no onset is given. A clear window, in which it stays under 1 just above the plasmon, is looked for only where the plasmon lies under 5 eV.", "At 633 nm, depending on the polarisation, it reflects 37% across c and 41% along c, a contrast of 4 points.", "Between 0.5 and 5 eV, a small sphere of it in water absorbs with its most prominent peak at 4.44 eV, where its cross-section for each volume is 42 μm² per μm³ and ε is 0.39 + 7.7i for the polarisation that absorbs most. The sphere's plasmon needs ε₁ near −3.5 and a small ε₂.", "From 0.34 eV to 0.48 eV the crystal is hyperbolic: ε₁ is negative for one polarisation and positive for another, and in both larger in size than ε₂. The loss matters least at 0.44 eV, where ε is −23 + 18i across c and 22 + 3.9i along c. Its lower end is set by the positive ε₁, and just beyond it ε is 7.2 + 8.8i along c. Its upper end is set by the negative ε₁, and just beyond it ε is −12 + 13i across c."]}, "run_times": {"this_property": ["r²SCAN single point with independent-particle optics (6 atoms, 726 k-points, 104 bands, k·p interpolation between the k-points): 51 s on 4 vCPUs (Intel Xeon)."]}}